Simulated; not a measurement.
{"formula": "Sc2MnFeGe2C", "space_group": "Cm", "property": "altermagnetism and spin splitting", "method": {"name": "r²SCAN", "program": "dft", "known_error": "Its classing of a given order agreed with a second analysis for all 137 antiferromagnets in our tests, so it is as sure as the calculated order and structure."}, "notes": ["These values belong to the calculated collinear order, which may well not be the real one, and another order would have others.", "The remaining notes are on the crystal's structure and ground state.", "r²SCAN puts the magnetic metals Cr, Fe and Co too low in energy beside many of their compounds, so one that has been made can seem unstable, most of all where that element is among its competing phases.", "r²SCAN can give a metal moments that are too large, or that the real one lacks, and can choose the wrong order."], "values": {"is_altermagnet": false, "largest_spin_moment_within_a_sphere_μB": 2.23}, "structure": {"cell": {"a": 10.537, "b": 3.595, "c": 6.738, "beta": 125.16}, "sites": [["Sc", "2a", 0, 0, 0], ["Sc", "2a", 0.1215, 0, 0.5491], ["Mn", "2a", 0.3608, 0, 0.1975], ["Fe", "2a", 0.7589, 0, 0.3527], ["Ge", "2a", 0.4142, 0, 0.6114], ["Ge", "2a", 0.7043, 0, 0.9345], ["C", "2a", 0.5604, 0, 0.2748]], "relaxed_in": "r²SCAN", "starting_structure": "a calculated one from the Open Quantum Materials Database"}, "ground_state": {"method": "r²SCAN", "program": "dft", "energy_above_hull_meV_per_atom": 25, "magnetic_order": "antiferromagnetic"}, "notes_on_the_results": {"notes": ["In the calculated order, spins are parallel out to 3.59 Å, and opposed in all of the Fe–Mn pairs at 3.69 Å and in all at 5.15 Å. The real crystal's pattern can be another.", "It isn't an altermagnet, since a translation takes one spin's atoms to the other's, which makes the two spins' bands the same at every k-point. None of the orders that were searched is one."]}}